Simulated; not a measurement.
{"formula": "C6H4F8N2P4", "space_group": "P-1", "property": "Bader charges", "method": {"name": "r²SCAN+rVV10, with Bader's analysis of the density", "program": "our DFT code", "known_error": "In our tests on over 100 crystals, our DFT code's and VASP's mean charges of an element differed by 0.01 e in the median, and by about 0.3 e at most, in perchlorates, where our DFT code's match a calculation with all the electrons."}, "notes": ["Sites are numbered by element in the order of the structure's list, and are given only where an element's atoms differ by 0.05 e or more.", "A Bader charge is not an oxidation state: in a salt it's usually smaller, and in an alloy it also counts how the atoms share the space.", "Our own script averages the atoms' charges, and gives any maximum of the density on a bond between two like atoms of a non-metal or metalloid to those atoms.", "The remaining notes are on the crystal's structure and ground state.", "In a crystal of molecules, the gap in r²SCAN+rVV10 was typically 35 to 45% narrower than by G₀W₀ in our tests."], "values": {"mean_charges_e": {"C": 0.11, "H": 0.09, "P": 2.34, "N": -1.88, "F": -0.83}, "charges_of_unlike_sites_e": {"C1": -0.01, "C2": 0.32, "C3": 0.01, "C4": 0.01, "C5": 0.3, "C6": 0.01}, "mean_basin_volumes_Å3": {"C": 10.3, "H": 6.1, "P": 16.5, "N": 13.3, "F": 16.0}}, "structure": {"cell": {"a": 7.28, "b": 8.64, "c": 10.063, "alpha": 83.9, "beta": 87.26, "gamma": 88.91}, "sites": [["C", "2i", 0.0126, 0.1389, 0.059], ["C", "2i", 0.1158, 0.876, 0.0366], ["C", "2i", 0.1284, 0.0137, 0.0955], ["C", "2i", 0.3325, 0.49, 0.5736], ["C", "2i", 0.4085, 0.3609, 0.5189], ["C", "2i", 0.4243, 0.6303, 0.5541], ["H", "2i", 0.0223, 0.2473, 0.1032], ["H", "2i", 0.231, 0.0219, 0.1681], ["H", "2i", 0.2034, 0.4802, 0.6312], ["H", "2i", 0.3674, 0.7319, 0.5964], ["P", "2i", 0.1569, 0.1786, 0.4196], ["P", "2i", 0.2052, 0.6223, 0.2128], ["P", "2i", 0.3336, 0.0791, 0.6648], ["P", "2i", 0.4277, 0.7109, 0.9743], ["N", "2i", 0.2425, 0.7508, 0.0751], ["N", "2i", 0.3089, 0.2168, 0.534], ["F", "2i", 0.0151, 0.551, 0.1768], ["F", "2i", 0.0346, 0.3335, 0.4156], ["F", "2i", 0.1119, 0.7383, 0.3096], ["F", "2i", 0.2771, 0.2363, 0.2873], ["F", "2i", 0.3266, 0.6681, 0.8464], ["F", "2i", 0.3142, 0.1844, 0.7848], ["F", "2i", 0.4697, 0.885, 0.9145], ["F", "2i", 0.4463, 0.9278, 0.3379]], "relaxed_in": "r²SCAN+rVV10", "starting_structure": "a measured one from the Crystallography Open Database"}, "ground_state": {"method": "r²SCAN+rVV10", "program": "our DFT code", "energy_above_hull_meV_per_atom": 216, "magnetic_order": "none"}, "notes_on_the_results": {"notes": ["The basins leave out 2% of the cell, where the density is under 0.001 electrons per bohr³.", "The remaining notes are on the crystal's structure and ground state.", "Its volume ends 7% smaller than in the measured structure from which it began. The calculation leaves out thermal and zero-point expansion."]}, "run_times": {"this_property": ["Our DFT code, r²SCAN+rVV10 single point with Bader charges (48 atoms, 72 k-points): 39 s on 16 vCPUs (AMD EPYC)."]}}